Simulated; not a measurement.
{"reaction": "Bi(SiH3)3 → Bi(SiH3)2 + SiH3", "what": "Loss of SiH3 from tris(silyl)bismuth as a radical, in the gas", "ligands": {"SiH3": "silyl"}, "about": "Each species is calculated as one uncharged molecule in vacuum, in its lowest form found, whatever its form in a real solid, liquid or vapour. Molecules are chosen to fill series, and some have never been made.", "series": ["Loss of SiH3 from M(SiH3)3 as a radical, in the gas", "Loss of X from BiX3 as a radical, in the gas", "Loss of SiH3 from Bi(SiH3)Z2 as a radical, in the gas"], "method": {"program": "Our DFT code, in Gaussian basis sets, with all electrons and scalar relativity (X2C).", "structures": "Shapes, conformers and spins were searched with the learned potential OrbMol-v2. The lowest few of each spin were then relaxed in PBE0-D3(BJ), which also gave the harmonic vibrations. That used x2c-TZVPPall on C and H, and the energies' basis on other atoms.", "energies": "Single points on those structures, each with a search for lower electronic states, in x2c-TZVPPall (quadruple zeta from K on) with added diffuse functions, and with no counterpoise correction. Open shells are unrestricted, and so is a singlet where that lowers it. Each species has the spin that is lowest in ωB97M-V, which is the main method. ωB97M(2) is a double hybrid.", "CCSD(T)": "On restricted Hartree–Fock orbitals, in x2c-TZVPPall, plus MP2's change on going to x2c-QZVPPall with added diffuse functions. Hf to Hg instead have cc-pwCVTZ-PP and cc-pwCVQZ-PP, with core potentials. The valence is correlated, with any shells just under it, and the rest is frozen. It isn't extrapolated to a complete basis.", "ωB97M-V in PySCF": "A repeat in a second code, PySCF, on the same structures, in def2-TZVPPD, which has core potentials beyond Kr and otherwise no relativity.", "thermal_terms": "An ideal gas at 1 bar, of rigid rotors with PBE0-D3(BJ)'s unscaled harmonic vibrations. The entropy of modes under about 100 cm⁻¹ is damped by Grimme's formula. Only one conformer counts, so entropies and free energies of floppy molecules are rough. All the methods share these terms, and the spin–orbit shift.", "charges_and_bond_orders": "Intrinsic charges and spin populations come from our DFT code's own form of intrinsic atomic orbitals, and bond orders are Wiberg–Mayer indices in similar orbitals.", "spin_orbit_coupling": "Its shift is that of self-consistent two-component PBE0, in a triple-zeta basis with spin–orbit core potentials on heavy atoms. A light degenerate radical has its first-order lowering instead, and a free F, Cl or Br atom has its hydride's shift plus that lowering (an atom's from our DFT code's built-in PBE atom)."}, "check_against_measurements": "This reaction counts as unchecked, as the check had too few cases like it. On 36 measured main-group bond enthalpies (nearly all to H, halogens or alkyls, and none of them to Ga or In), ωB97M-V is off by a mean of 10 kJ/mol (3.1%), and passes the marks that were set beforehand.", "check_of_the_search": "Of 139 random reactions that were searched again, with 2.5 times the effort and other random starts, 0 of 263 species and 2 of 32 saddles came out over 4 kJ/mol lower. The largest fall in a barrier was 41 kJ/mol (13%). The reaction enthalpies moved by a mean of 0.1 kJ/mol (0.04%). That leaves out 1 whose repeat hadn't ended.", "products_less_reactants": {"enthalpy_at_298_K_kJ_per_mol": {"ωB97M-V": 223.4, "PBE0-D3(BJ)": 221.6, "r²SCAN-D4": 205.9, "ωB97M(2)": 226.9, "CCSD(T)": 221.9, "ωB97M-V in PySCF": 222.5}, "agreement": "The 6 values agree on its sign. They span 21 kJ/mol, or 9% of ωB97M-V's.", "its_parts_kJ_per_mol": {"ωB97M-V electronic energy": 242.3, "spin–orbit shift": -10.2, "PBE0-D3(BJ) zero-point energy": -10.7, "heating to 298 K": 2.0}, "PBE0-D3(BJ)_entropy_at_298_K_J_per_mol_K": 166, "ωB97M-V_Gibbs_energy_at_1_bar_kJ_per_mol": {"298 K": 174, "500 K": 139, "700 K": 105}, "D3(BJ)_dispersion's_part_of_PBE0's_value_kJ_per_mol": 13.0}, "the_broken_bond_in_PBE0-D3(BJ)": {"ligand": "SiH3", "distances_Å": {"Bi–Si": 2.65}, "bond_order": 0.99, "relaxed_force_constant_N_per_m": 125, "ligand's_intrinsic_charge_e": -0.01, "ligand's_Bader_charge_e": 0.02, "electronic_energy_to_part_the_unrelaxed_fragments_kJ_per_mol": 242, "their_relaxation_afterwards_kJ_per_mol": {"the rest": -1, "the ligand": -1}}, "ceilings_on_the_rate": {"method": "A rough ceiling, as no path was searched: the equilibrium constant, times the rate at which the two products would rejoin if every collision of hard spheres 5 Å across did so, and at most kT/h. A barrier to rejoining, a change of spin or the need to line up makes the real rate lower, perhaps by powers of ten. It's the forward rate alone, in the high-pressure limit, so a small molecule at a reactor's pressure can be far slower, and a surface far faster. The rates aren't checked against measurements, and an error of 10 kJ/mol changes one 8-fold at 300 °C. The methods share their entropies, whose error can be tenfold too, and isn't in the spread.", "200 °C": {"log10_of_the_rate_per_s": {"ωB97M-V": -6.0, "PBE0-D3(BJ)": -5.8, "r²SCAN-D4": -4.1, "ωB97M(2)": -6.4, "CCSD(T)": -5.8}, "spread_across_methods_in_powers_of_ten": 2.3, "in_ωB97M-V": {"set_by": "the products' parting", "ΔH_kJ_per_mol": 222, "log10_of_the_prefactor_of_exp(−ΔH/RT)_per_s": 18.5}}, "300 °C": {"log10_of_the_rate_per_s": {"ωB97M-V": -1.7, "PBE0-D3(BJ)": -1.5, "r²SCAN-D4": -0.1, "ωB97M(2)": -2.0, "CCSD(T)": -1.6}, "spread_across_methods_in_powers_of_ten": 1.9, "in_ωB97M-V": {"set_by": "the products' parting", "ΔH_kJ_per_mol": 220, "log10_of_the_prefactor_of_exp(−ΔH/RT)_per_s": 18.4}}, "400 °C": {"log10_of_the_rate_per_s": {"ωB97M-V": 1.3, "PBE0-D3(BJ)": 1.4, "r²SCAN-D4": 2.7, "ωB97M(2)": 1.0, "CCSD(T)": 1.4}, "spread_across_methods_in_powers_of_ten": 1.6, "in_ωB97M-V": {"set_by": "the products' parting", "ΔH_kJ_per_mol": 219, "log10_of_the_prefactor_of_exp(−ΔH/RT)_per_s": 18.3}}}, "species": [{"species": "Bi(SiH3)3", "name": "tris(silyl)bismuth", "formula": "H9BiSi3", "spin": "singlet", "starts_relaxed": {"by the learned potential": 16, "by DFT, until clearly higher": 1}, "in_PBE0-D3(BJ)": {"bonds_to_the_centre": [{"ligand": "SiH3", "count": 3, "distances_Å": {"Bi–Si": 2.65}, "bond_order": 0.99, "relaxed_force_constant_N_per_m": 125, "ligand's_intrinsic_charge_e": -0.01}], "angles_degrees": {"Si–Bi–Si": [87]}, "centre's_charge_e": {"intrinsic": 0.02, "Bader": -0.08}, "dipole_moment_D": 0.81, "highest_filled_level_eV": -7.23, "orbital_gap_eV": 6.44, "zero_point_energy_kJ_per_mol": 193.5, "entropy_at_298_K_J_per_mol_K": 420, "strongest_harmonic_infrared_bands_[cm⁻¹,km/mol]": [[835, 921], [886, 176], [936, 170], [2197, 201], [2216, 480]], "atoms_Å": "Bi 0.000 0.000 0.000; Si 2.136 -0.073 -1.566; H 3.340 -0.422 -0.765; H 1.967 -1.089 -2.639; H 2.353 1.256 -2.196; Si 0.460 -2.562 0.494; H 1.362 -2.697 1.668; H -0.819 -3.257 0.795; H 1.098 -3.219 -0.678; Si -1.384 -0.781 -2.121; H -2.824 -0.911 -1.776; H -0.888 -2.090 -2.620; H -1.245 0.227 -3.205"}}, {"species": "Bi(SiH3)2", "name": "bis(silyl)bismuth", "formula": "H6BiSi2", "spin": "doublet", "⟨S²⟩_in_ωB97M-V": 0.753, "starts_relaxed": {"by the learned potential": 16, "by DFT, until clearly higher": 3}, "in_PBE0-D3(BJ)": {"bonds_to_the_centre": [{"ligand": "SiH3", "count": 2, "distances_Å": {"Bi–Si": 2.646}, "bond_order": 1.02, "relaxed_force_constant_N_per_m": 125, "ligand's_intrinsic_charge_e": -0.02}], "angles_degrees": {"Si–Bi–Si": [86]}, "centre's_charge_e": {"intrinsic": 0.04, "Bader": -0.02}, "centre's_intrinsic_spin_population": 1.0, "dipole_moment_D": 0.8, "highest_filled_level_eV": -6.15, "orbital_gap_eV": 2.87, "zero_point_energy_kJ_per_mol": 127.4, "entropy_at_298_K_J_per_mol_K": 369, "strongest_harmonic_infrared_bands_[cm⁻¹,km/mol]": [[832, 475], [871, 265], [935, 150], [2194, 142], [2211, 333]], "atoms_Å": "Bi 0.000 0.000 0.000; Si 0.180 -0.371 -2.614; H -1.004 0.224 -3.289; H 0.226 -1.821 -2.942; H 1.406 0.274 -3.153; Si -1.926 -1.813 -0.060; H -2.669 -1.829 1.228; H -2.888 -1.533 -1.160; H -1.340 -3.162 -0.285"}}, {"species": "SiH3", "name": "silyl radical", "formula": "H3Si", "smiles": "[SiH3]", "spin": "doublet", "⟨S²⟩_in_ωB97M-V": 0.751}], "run_times": ["search over shapes, conformers and spins, with the learned potential OrbMol-v2, 3 runs (4 to 13 atoms): 11 to 39 s each on 4 vCPUs (AMD EPYC).", "PBE0-D3(BJ) relaxations and vibrations, in our DFT code (13 atoms): 161 s on 8 vCPUs (AMD EPYC).", "single points in four functionals, with PBE0's charges and bond orders, in our DFT code (13 atoms): 116 s on 8 vCPUs (AMD EPYC).", "PBE0-D3(BJ) relaxations and vibrations, in our DFT code, 2 runs (4 to 9 atoms): 9 to 848 s each on 4 vCPUs (AMD EPYC).", "single points in four functionals, with PBE0's charges and bond orders, in our DFT code, 2 runs (4 to 9 atoms): 11 to 138 s each on 4 vCPUs (AMD EPYC).", "PBE0 single points without and with spin–orbit coupling, in our DFT code, 3 runs (4 to 13 atoms): 4 to 58 s each on 4 vCPUs (AMD EPYC).", "CCSD(T) in a triple-zeta basis, and MP2 in a quadruple-zeta one, in our DFT code, 2 runs (9 to 13 atoms): 61 to 75 s each on 16 vCPUs (AMD EPYC).", "CCSD(T) in a triple-zeta basis, and MP2 in a quadruple-zeta one, in our DFT code (4 atoms): 4 s on 4 vCPUs (AMD EPYC).", "PBE0-D3(BJ) single points of the two unrelaxed fragments, in our DFT code (9 atoms): 14 s on 4 vCPUs (AMD EPYC)."]}